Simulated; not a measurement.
{"material": "amorphous Ge₃₉As₇Te₃₀Se₂₄", "family": "infrared chalcogenide glasses", "design": {"base": "Ge", "second": "As", "second_percent": 7, "third": "Te", "third_percent": 30, "fourth": "Se", "fourth_percent": 24}, "nominal_atomic_percent": {"As": 7.0, "Ge": 39.0, "Se": 24.0, "Te": 30.0}, "method": "One cell of this glass, which learned potentials quenched from the melt and DFT then relaxed. One cell's values scatter about the glass's. The melts were cooled under a load, which was chosen to bring six trial glasses near their measured densities. So fast a quench leaves more disorder than a real glass has, and the composition may really crystallise or unmix. VASP then calculated the cells in r²SCAN+rVV10 at one k-point, without spin. A cell counts as relaxed if no force is over 0.15 eV/Å. A learned potential proposes how the ions follow a strain or a field, and directions in which it slides are pinned. That can leave one cell's modulus a fifth too high. The moduli are Voigt's averages, an upper bound. Neighbours are counted within 0.4 Å of the sum of their covalent radii but not across four-membered rings, and their means are over the atoms. The mean bond length averages each kind of bond's median. The formation energy is from the elements' crystals and molecules, whose runs had their own cutoff and k-meshes, with no correction. The electrons' responses are plain r²SCAN's. The spectrum is of independent electrons on a finer mesh, with the empty bands raised by HSE06's shift. Tauc's line is fitted where α is 100,000 to 400,000 per cm. The index is at 1550 nm, from that spectrum alone. The index leaves out the defects' absorption, below the Tauc gap or under 0.25 eV in r²SCAN. A nearly gapless cell's index can be a fifth from the others'.", "check_against_measurements": {"summary": "Against measurements on chalcogenide films and glasses, this method's mean error, and its root-mean-square error in a change, were: density 3% low and 4% (32 cases, and 1 with no value); Young's modulus 14% low and 20% (32 cases); index 7% high and 11% (18 cases); dielectric constant κ 4% high and 24% (8 cases, and 2 with no value); Tauc gap 22% low and 29% (27 cases). Over amorphous materials of all sorts, they were 1% high and 2% for 50 bond lengths, and 1% high and 13% for 53 coordination numbers. Between like materials the Tauc gap did no better than predicting no change. There were too few cases to judge dielectric constant κ. No formation energy or thermal conductivity was compared.", "properties": {"density": {"bar": "met", "least_change_taken_as_resolved": "10%"}, "Young's modulus": {"bar": "missed, with an error in a change of 20%, against a bar of 13% and 44% for predicting no change", "least_change_taken_as_resolved": "22%"}, "refractive index": {"bar": "missed, with an error in a change of 11%, against a bar of 3.5% and 22% for predicting no change", "least_change_taken_as_resolved": "13%"}, "mean bond length": {"bar": "missed, with an error in a change of 2.7% among films, against a bar of 2% and 22% for predicting no change", "least_change_taken_as_resolved": "4%"}, "mean coordination number": {"bar": "missed, with an error in a change of 13% (15% among films), against a bar of 10% and 69% for predicting no change", "least_change_taken_as_resolved": "17%"}}, "failed": {"Tauc gap, between like materials": "an error in a change of 29%, against a bar of 9% and 24% for predicting no change"}}, "atoms_in_the_cell": {"As": 8, "Ge": 39, "Se": 24, "Te": 30}, "density_g_per_cm3": 4.975, "youngs_modulus_gpa": 26.488, "mean_coordination": 2.851, "mean_bond_length_angstrom": 2.551, "formation_energy_ev_per_atom": -0.04, "static_dielectric_constant": 16.303, "refractive_index": 3.685, "tauc_gap_ev": 0.908, "bulk_modulus_gpa": 16.813, "shear_modulus_gpa": 10.703, "electronic_dielectric_constant": 10.955, "hse06_gap_between_levels_at_gamma_ev": 0.863, "failures": [], "structure_from_the_learned_potential": {"cubic_cell_side_angstrom": 14.539, "positions_angstrom": {"As": [[4.934, 7.252, 12.178], [12.654, 3.825, 7.646], [13.706, 5.969, 4.484], [5.558, 13.142, 1.829], [7.538, 10.67, 4.709], [4.257, 6.325, 10.008], [12.475, 9.749, 6.61], [8.762, 5.635, 1.149]], "Ge": [[11.46, 8.418, 1.285], [9.096, 10.767, 2.774], [13.392, 2.397, 5.783], [6.687, 6.565, 2.217], [7.289, 2.994, 8.518], [11.216, 2.194, 8.73], [13.192, 12.803, 7.282], [8.059, 2.454, 10.79], [8.006, 9.524, 0.803], [9.772, 12.056, 14.009], [12.593, 2.895, 1.897], [7.598, 5.339, 7.845], [1.036, 5.087, 12.916], [12.508, 5.342, 2.377], [3.432, 2.466, 14.048], [13.869, 11.782, 14.245], [13.397, 8.263, 9.741], [5.087, 12.505, 8.558], [8.758, 12.536, 5.793], [6.422, 5.396, 5.71], [0.162, 1.635, 0.991], [1.583, 8.979, 12.289], [5.525, 3.154, 2.94], [3.528, 14.494, 2.142], [1.604, 8.738, 5.672], [11.838, 0.571, 13.86], [7.236, 0.047, 11.005], [5.935, 2.209, 13.955], [6.422, 7.025, 9.146], [5.627, 1.48, 7.237], [3.168, 8.996, 8.813], [11.599, 10.361, 3.306], [7.463, 10.636, 9.61], [6.018, 12.595, 4.249], [0.225, 0.731, 9.262], [2.489, 11.135, 2.34], [4.848, 3.871, 10.148], [9.912, 7.567, 9.488], [0.741, 10.979, 10.959]], "Se": [[5.897, 8.48, 1.048], [12.327, 0.102, 9.207], [1.75, 13.265, 3.146], [2.728, 0.239, 14.411], [13.291, 7.622, 7.458], [4.205, 11.536, 0.721], [11.753, 6.977, 10.894], [7.073, 3.35, 4.713], [11.109, 8.668, 4.987], [7.841, 10.813, 13.338], [6.346, 0.008, 13.248], [0.999, 7.466, 10.393], [9.821, 6.066, 7.611], [7.74, 14.293, 4.48], [7.999, 7.345, 10.92], [9.379, 7.662, 14.44], [4.764, 5.195, 1.99], [12.987, 6.696, 0.458], [0.338, 12.87, 12.381], [6.932, 7.346, 4.458], [3.602, 1.885, 3.563], [13.079, 10.592, 10.07], [7.026, 2.044, 1.525], [0.916, 7.353, 3.666]], "Te": [[10.154, 6.099, 3.288], [10.398, 2.357, 0.515], [4.795, 0.461, 9.675], [10.429, 13.726, 12.151], [14.478, 10.834, 5.195], [8.05, 12.986, 8.28], [10.557, 3.084, 11.081], [12.885, 13.594, 1.26], [5.943, 9.22, 7.76], [11.752, 10.226, 13.624], [0.023, 3.419, 9.307], [0.658, 3.794, 4.594], [0.552, 9.923, 1.074], [2.189, 11.656, 8.809], [9.911, 10.013, 8.72], [3.523, 3.215, 7.663], [11.303, 12.759, 5.198], [3.847, 5.436, 6.013], [13.899, 1.834, 12.96], [9.164, 13.176, 1.764], [2.959, 6.785, 13.81], [11.505, 1.944, 4.068], [9.25, 1.866, 7.125], [6.982, 4.125, 12.554], [0.341, 0.343, 6.486], [4.192, 13.097, 6.081], [3.599, 9.546, 4.024], [4.082, 9.68, 11.392], [2.613, 3.133, 11.644], [1.701, 3.957, 0.857]]}}, "structure_relaxed_by_dft": {"cubic_cell_side_angstrom": 14.511, "positions_angstrom": {"As": [[4.875, 7.168, 12.242], [12.704, 3.842, 7.658], [13.625, 5.983, 4.522], [5.547, 13.16, 1.823], [7.583, 10.65, 4.71], [4.241, 6.27, 10.053], [12.399, 9.855, 6.521], [8.688, 5.598, 1.139]], "Ge": [[11.437, 8.443, 1.236], [9.079, 10.725, 2.725], [13.458, 2.374, 5.814], [6.632, 6.562, 2.212], [7.327, 2.91, 8.45], [11.241, 2.215, 8.702], [13.311, 12.804, 7.26], [8.038, 2.427, 10.762], [7.945, 9.52, 0.77], [9.705, 12.093, 14.002], [12.672, 2.946, 1.92], [7.561, 5.278, 7.861], [0.865, 4.965, 12.846], [12.447, 5.357, 2.413], [3.438, 2.535, 14.09], [13.781, 11.74, 14.29], [13.349, 8.24, 9.695], [5.182, 12.492, 8.513], [8.819, 12.537, 5.782], [6.336, 5.453, 5.75], [0.236, 1.637, 1.025], [1.735, 8.909, 11.995], [5.427, 3.163, 2.934], [3.491, 14.463, 2.134], [1.594, 8.709, 5.652], [11.82, 0.608, 13.903], [7.142, 0.054, 10.941], [5.928, 2.203, 13.958], [6.421, 6.984, 9.177], [5.603, 1.492, 7.168], [3.312, 8.821, 8.701], [11.572, 10.278, 3.177], [7.496, 10.596, 9.584], [6.029, 12.542, 4.238], [0.245, 0.705, 9.355], [2.494, 11.086, 2.3], [4.862, 3.821, 10.085], [9.911, 7.531, 9.489], [0.701, 11.004, 11.005]], "Se": [[5.832, 8.486, 1.054], [12.316, 0.091, 9.157], [1.733, 13.202, 3.156], [2.707, 0.29, 14.379], [13.191, 7.697, 7.408], [4.201, 11.547, 0.687], [11.774, 6.872, 10.849], [6.929, 3.394, 4.739], [11.135, 8.616, 4.912], [7.813, 10.808, 13.269], [6.305, 0.008, 13.197], [1.002, 7.405, 10.237], [9.771, 6.068, 7.601], [7.721, 14.291, 4.512], [8.001, 7.381, 10.94], [9.324, 7.642, 14.415], [4.69, 5.211, 1.963], [12.959, 6.7, 0.482], [0.344, 12.849, 12.446], [6.903, 7.355, 4.442], [3.482, 1.915, 3.523], [13.034, 10.531, 10.215], [6.935, 1.972, 1.597], [0.872, 7.359, 3.658]], "Te": [[10.044, 5.934, 3.321], [10.444, 2.464, 0.559], [4.705, 0.444, 9.595], [10.4, 13.767, 12.158], [14.489, 10.88, 5.177], [8.065, 12.972, 8.27], [10.567, 3.016, 11.086], [12.887, 13.612, 1.334], [6.017, 9.116, 7.668], [11.655, 10.223, 13.592], [0.054, 3.407, 9.377], [0.666, 3.85, 4.566], [0.541, 9.857, 1.056], [2.205, 11.48, 8.894], [9.953, 9.978, 8.712], [3.518, 3.235, 7.618], [11.376, 12.685, 5.192], [3.771, 5.561, 6.081], [13.917, 1.804, 12.953], [9.088, 13.178, 1.782], [2.65, 7.005, 13.721], [11.606, 1.841, 4.053], [9.327, 1.914, 7.018], [7.002, 4.102, 12.545], [0.518, 0.378, 6.561], [4.147, 12.928, 6.047], [3.591, 9.463, 3.954], [4.21, 9.647, 11.282], [2.634, 3.129, 11.646], [1.62, 4.06, 0.837]]}}, "run_times": ["melt and quench on a learned NEP in LAMMPS, and an anneal on PET-MAD-S 1.6, 6 runs (99 to 101 atoms): 1,143 to 1,543 s each on 4 vCPUs (AMD EPYC).", "r²SCAN+rVV10 relaxation in VASP, 6 runs (99 to 101 atoms): 474 to 1,529 s each on 16 vCPUs (AMD EPYC).", "r²SCAN response to a field in VASP, 4 runs (99 to 101 atoms): 2,364 to 4,491 s each on 16 vCPUs (AMD EPYC).", "r²SCAN+rVV10 force constants in VASP, 4 runs (99 to 101 atoms): 542 to 998 s each on 16 vCPUs (AMD EPYC, Intel Xeon).", "r²SCAN+rVV10 elastic constants in VASP, 6 runs (99 to 101 atoms): 874 to 1,074 s each on 16 vCPUs (AMD EPYC).", "HSE06 levels in VASP, 4 runs (99 to 101 atoms): 194 to 304 s each on 16 vCPUs (AMD EPYC).", "r²SCAN optical spectrum in VASP, 4 runs (99 to 101 atoms): 551 to 875 s each on 16 vCPUs (AMD EPYC)."]}